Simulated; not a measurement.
{"formula": "Eu2Re2O7", "space_group": "Ima2", "property": "Mössbauer parameters", "of": {"nucleus": "151Eu"}, "method": {"name": "r²SCAN", "program": "dft", "known_error": "In our tests its isomer shifts missed 26 measured ones by 1.3 mm/s on average, of a range of 14."}, "notes": ["The parameters are for atoms at rest. Velocities are for the γ ray of 21.54 keV. The coupling is eQVzz, for the ground level's tabulated quadrupole moment Q of +903 mb (Stone, IAEA, INDC(NDS)-0833, 2021). A site's number counts its element's sites in the structure's order.", "The isomer shift is against EuF₃, from the density at the nucleus by a straight line that is fitted to the measured shifts of 26 sites. It spreads the shifts of Eu(II) about half as widely again as they are measured. For Eu(III) it has held only in oxides and a fluoride. Beside Cl and Br, r²SCAN left that ion partly divalent, and its shift 4 mm/s too low. We haven't compared this nucleus's calculated couplings with measured ones.", "Spin–orbit coupling is left out, which can move the gradients at and beside Eu and Re. In our tests it moved some heavy elements' by next to nothing, and Bi's in Bi₂Se₃ by over half.", "The gradients are those of the magnetic state, whose order, uneven filling of the orbitals or slight distortion can give a site a gradient or an asymmetry that the structure's symmetry forbids.", "In a metal, Eu that is really trivalent or of intermediate valence can come out too nearly divalent, with a shift that is several mm/s too low.", "The remaining notes are on the crystal's structure and ground state.", "r²SCAN can make the volume of a compound of divalent Eu 5% too small.", "The magnetic orders were compared without spin–orbit coupling, which is strong on Re, and can change which is lowest.", "r²SCAN can give a metal moments that are too large, or that the real one lacks, and can choose the wrong order."], "caution": "The crystal's structure or ground state is in some doubt; see the notes after the results.", "values": {"sites": {"Eu1": {"isomer_shift_mm_per_s": -6.3, "quadrupole_coupling_mm_per_s": null}, "Eu2": {"isomer_shift_mm_per_s": -7.8, "quadrupole_coupling_mm_per_s": null}}, "mean_isomer_shift_mm_per_s": -7.1}, "structure": {"cell": {"a": 10.347, "b": 7.449, "c": 7.389}, "sites": [["Eu", "4a", 0, 0, 0], ["Eu", "4b", 0.25, 0.2285, 0.2588], ["Re", "4a", 0, 0, 0.5067], ["Re", "4b", 0.25, 0.7505, 0.2582], ["O", "4b", 0.25, 0.649, 0.5075], ["O", "8c", 0.1, 0.2296, 0.5071], ["O", "8c", 0.1174, 0.5642, 0.8003], ["O", "8c", 0.1183, 0.5718, 0.2051]], "relaxed_in": "r²SCAN", "starting_structure": "a calculated one from the Open Quantum Materials Database"}, "ground_state": {"method": "r²SCAN", "program": "dft", "energy_above_hull_meV_per_atom": 61, "magnetic_order": "antiferromagnetic", "kind_of_order_is_decided_in_this_method": false}, "notes_on_the_results": {"notes": ["At Eu1 the calculation gives a quadrupole coupling eQVzz of +21.50 mm/s, from Vzz = +17.1 at 86° to its shortest bond (to O) and η = 0.82, with Vzz in 10²¹ V/m².", "At Eu2 the calculation gives a quadrupole coupling eQVzz of +27.30 mm/s, from Vzz = +21.7 at 79° to its shortest bond (to O) and η = 0.22, with Vzz in 10²¹ V/m².", "No quadrupole coupling is given as a value, since the f shell isn't half full, and this calculation can't be relied on for which of its orbitals are filled.", "No hyperfine field is given, since in our tests at Eu and Gd its contact part was 3 to 8 times the whole measured field.", "The remaining notes are on the crystal's structure and ground state.", "Another structure of this formula, one built by analogy in space group Fd-3m, lies 27 meV per atom below the crystal.", "Its Eu has a moment of about 6 μB, which marks it as trivalent, or nearly so. The real trivalent ion has no moment in its ground state, since its orbital moment, which is left out here, cancels its spin. r²SCAN also puts its one empty majority-spin 4f level at or just above the Fermi level, which closes any real gap or makes it far too narrow.", "The magnetic order is undecided, since the lowest states are too close to rank with confidence.", "Against the structure on which the magnetic orders were first compared, the lowest one's relaxation strains the crystal by up to 1.1% and shifts atoms by up to 0.09 Å.", "r²SCAN puts europium's filled 4f states too high, which often closes a gap. In that functional the crystal's electrons nearly fill whole bands, so the real one may well be a semiconductor."]}, "run_times": {"this_property": ["r²SCAN single point with electric field gradients, 2 runs (44 atoms, spin-polarised): 3.3 min (96 k-points) and 5.6 min (200 k-points) on 16 vCPUs (Intel Xeon)."]}}